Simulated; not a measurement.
{"material": "amorphous SiO₂/largely crystalline HfO₂ with an oxide layer of 50% P and 50% Yb, at 3.6×10¹⁴ cations/cm²", "family": "thinner and thicker dipole layers between amorphous silica and largely crystalline hafnia", "design": {"dopant": "P", "codopant": "Yb", "share": 50, "cations": 4}, "added_cations_1e14_per_cm2": {"P": 1.81, "Yb": 1.81}, "method": "Learned potentials made this structure. NEP89 quenched the two films, and PET-MAD relaxed them, and then, with every mass set to 25 u, melted the middle of the stack at 5000 K, held it at 3200 K for 4.5 ps, cooled it to 1400 K in 9 ps and then to 100 K, and relaxed it. r²SCAN in VASP at 420 eV (PAW, Γ point, dipole correction) then relaxed it for up to 12 steps, towards 0.12 eV/Å. Atoms tagged 0 stayed where the potentials put them, and those tagged 2 moved as one body. A threshold shift is the vacuum step of a blank, which is the same stack with a layer of HfO₂, less this stack's. The learned potential is poor for open 4f shells, so it melted Lu in place of Yb, and only the DFT relaxation tells the two apart. There Yb is trivalent, with its 4f electrons held in the core, so their levels are left out of the gap. In trials with P alone, at eight cations a cell, no chain of bonds joined the silica to the hafnia in 3 of 16 cells. The shift of such a cell is that of two separate faces with the oxide between them, and not of a bonded gate stack. Our DFT code has no PAW file of Eu, Gd or Yb with 4f in the core, so VASP calculated these cells. The undoped ones are our DFT code's. The blank's layer has as many cations as this one. What HSE06 adds to the blank is taken from a blank with eight. No cell was tested for whether bonds still join the silica to the hafnia.", "check_against_measurements": "At this dose the method failed its check. With La, Al and Y, mean shifts from the blank were 0.165 V off, where predicting no shift gives 0.166, though the three came out in the measured order. From the stack with no layer, which wasn't the check's zero, they were 0.05 V off. The measured values were interpolated or scaled from other doses, and the other elements and quantities are unchecked at this one. No measured shift was compared for P. No measured shift was compared for Yb.", "limits": "There is no silicon channel, gate metal or fixed charge, and the layer was put at the interface by hand. The potentials have no explicit long-range electrostatics. PET-MAD's energies favour large dipoles more than r²SCAN's do, so it probably exaggerates differences between layers. The slab's free faces can set its gap. The melt's height is fixed by an assumed volume for each oxide, which the added thickness mostly repeats.", "note": "This is one small glass. Its step scatters from glass to glass by 0.6 to 1.2 V, depending on the layer, so only the mean of many is a prediction. A state's shares are of its weight inside VASP's PAW spheres, and another division would give other shares.", "zero_of_the_shifts": "The blank only adds HfO₂ to HfO₂, which should shift nothing, yet its vacuum step lies 0.21 ± 0.05 V from that of the stack with no layer, for an unknown cause. So the zero of these shifts is unsure by about that much, and those from the blank were mostly more negative than the measured ones. This layer's mean shift is negative from the blank and positive from the stack with no layer, so the calculation doesn't show which way it moves a threshold.", "threshold_shift_of_all_cells_V": {"mean": -0.205, "standard_error": 0.078, "cells": 126, "mean_from_the_stack_with_no_layer": 0.014}, "r2SCAN": {"vacuum_step_hafnia_less_silica_eV": -2.773, "slab_gap_eV": 3.083, "highest_filled_state_shares": {"O": 0.95, "Si": 0.0, "Hf": 0.03, "Yb": 0.0, "P": 0.01}, "lowest_empty_state_shares": {"O": 0.15, "Si": 0.0, "Hf": 0.85, "Yb": 0.0, "P": 0.0}, "threshold_shift_V": 0.894, "largest_force_left_eV_per_angstrom": 0.213, "dopants": {"P": {"effective_coordination_number": 3.87, "oxygen_bond_angstrom": 1.534, "share_of_its_oxygens_on_Si": 0.12, "share_of_its_oxygens_on_Hf": 0.75}, "Yb": {"effective_coordination_number": 5.15, "oxygen_bond_angstrom": 2.182, "share_of_its_oxygens_on_Si": 0.67, "share_of_its_oxygens_on_Hf": 0.67}}, "Si_O_Si_bridges": 41, "oxygens_on_one_Si": 15, "O_O_bonds": 0}, "structure_from_the_learned_potentials": {"cell_angstrom": [10.5, 10.5, 28.0], "elements": "O Si Si O O Si Si O O Si O O O O O O Si Si O O O O O Si O O O O O Si O O Si Si Si O O O O O Si O Si O O Si O Si O O O O O O Si Si Si O Si O Si O O O O O Si Si Si O O O O O Hf O O O O O Hf O Hf O Hf O O O O Hf O O O O O Hf O Hf Hf O Hf O O Hf Hf O O O O Hf O O Hf O O Hf Hf O Hf Hf O Hf Hf O O O Hf O O O O Hf O Hf O O Hf Hf O O O O O O O O O O Yb O P Yb O O P O", "tags": "100010010110110111110011000011111010011100101100100110011100101100100111222212212121221211222221122221211212112212211212111111212112211222111111111111111111", "positions_angstrom": [[2.103, 2.056, 13.196], [0.858, 0.258, 6.46], [0.683, 7.931, 6.112], [0.767, 7.976, 7.742], [10.285, 3.273, 13.13], [5.648, 7.048, 6.366], [1.409, 3.101, 6.525], [5.644, 1.6, 15.163], [6.904, 7.275, 5.314], [5.738, 0.45, 13.969], [1.402, 3.159, 10.897], [8.52, 2.298, 7.987], [9.11, 1.091, 12.901], [1.55, 9.981, 14.05], [2.857, 6.079, 7.831], [6.636, 9.688, 14.536], [9.412, 8.679, 17.861], [9.656, 2.095, 14.015], [8.567, 7.748, 10.899], [1.97, 8.12, 9.686], [10.346, 3.455, 6.266], [1.143, 9.414, 5.578], [3.798, 6.045, 17.768], [9.326, 9.132, 11.068], [4.306, 6.373, 5.71], [8.108, 4.556, 6.766], [7.948, 8.412, 7.398], [8.141, 2.042, 5.514], [8.114, 10.168, 11.192], [8.231, 3.053, 9.406], [10.093, 5.031, 15.374], [1.18, 5.38, 9.509], [4.74, 6.626, 11.338], [8.178, 8.204, 5.778], [7.859, 1.081, 11.869], [1.36, 10.481, 7.982], [1.685, 6.778, 5.584], [6.495, 1.16, 12.714], [6.715, 8.888, 9.381], [1.333, 7.552, 13.994], [8.206, 0.493, 6.068], [6.148, 6.028, 7.514], [1.905, 1.064, 14.458], [6.993, 0.261, 7.162], [1.812, 4.752, 13.116], [0.33, 8.834, 13.802], [1.627, 2.932, 8.112], [8.802, 3.104, 6.591], [10.182, 9.589, 9.766], [5.395, 8.51, 7.096], [6.852, 3.969, 9.017], [9.735, 3.717, 9.561], [3.517, 6.07, 10.415], [9.749, 0.4, 6.582], [2.838, 5.842, 6.237], [0.877, 3.782, 9.463], [7.368, 7.404, 9.874], [6.013, 6.733, 10.371], [6.639, 9.308, 7.831], [1.596, 1.596, 5.892], [1.315, 3.346, 12.515], [2.412, 4.269, 5.952], [4.273, 7.936, 12.079], [7.876, 2.199, 10.712], [9.667, 7.594, 5.588], [8.064, 9.692, 5.073], [2.364, 6.508, 9.344], [0.899, 9.18, 8.833], [7.376, 5.182, 8.083], [8.156, 6.302, 8.945], [2.879, 1.185, 15.724], [10.386, 9.033, 12.277], [4.573, 6.576, 21.116], [4.243, 8.325, 22.927], [3.095, 10.076, 22.501], [7.052, 4.826, 22.88], [5.965, 2.624, 17.353], [9.496, 8.329, 22.924], [7.095, 10.079, 20.921], [1.03, 4.843, 19.171], [0.431, 1.326, 21.394], [1.142, 6.294, 17.005], [5.688, 4.825, 21.402], [8.481, 8.591, 19.215], [3.098, 3.075, 22.498], [1.8, 4.831, 22.877], [8.127, 3.901, 17.015], [7.101, 6.57, 20.919], [8.528, 2.164, 15.178], [4.77, 8.076, 17.328], [4.571, 3.076, 21.108], [4.569, 10.079, 21.116], [9.822, 6.579, 21.111], [1.798, 1.326, 22.867], [9.496, 4.831, 22.927], [1.711, 10.022, 18.843], [9.547, 8.706, 14.749], [8.351, 6.576, 22.504], [5.686, 1.328, 21.406], [9.494, 1.322, 22.922], [8.349, 3.077, 22.509], [4.253, 0.021, 13.631], [1.845, 3.08, 20.914], [7.217, 3.25, 18.811], [9.964, 5.0, 17.384], [7.101, 3.076, 20.923], [0.615, 1.278, 19.285], [9.821, 3.08, 21.119], [8.262, 1.367, 18.538], [1.779, 2.887, 18.759], [9.815, 10.076, 21.106], [7.054, 8.326, 22.873], [1.956, 6.708, 18.728], [1.845, 10.073, 20.914], [1.85, 6.576, 20.914], [6.813, 3.304, 15.6], [7.651, 8.228, 15.301], [4.24, 1.33, 22.927], [1.294, 5.699, 14.794], [3.098, 6.575, 22.502], [6.108, 4.945, 19.237], [4.467, 1.347, 17.029], [7.421, 6.636, 18.838], [5.373, 10.075, 17.334], [3.033, 8.511, 18.417], [0.624, 8.186, 19.261], [0.436, 4.83, 21.4], [6.63, 7.299, 16.952], [1.802, 8.328, 22.871], [0.351, 3.08, 17.392], [8.25, 9.606, 16.994], [8.349, 10.075, 22.503], [7.052, 1.33, 22.882], [6.986, 10.201, 18.79], [5.907, 8.275, 19.262], [4.242, 4.822, 22.922], [0.435, 8.33, 21.396], [5.684, 8.327, 21.402], [5.843, 1.291, 19.365], [2.968, 1.096, 18.422], [9.185, 7.124, 17.349], [8.689, 5.044, 19.044], [0.347, 1.439, 14.976], [2.937, 4.9, 15.638], [4.095, 7.98, 15.568], [3.478, 3.546, 17.626], [7.845, 5.416, 11.946], [7.126, 6.798, 13.997], [3.425, 8.652, 13.743], [5.307, 4.739, 16.221], [6.866, 5.565, 13.022], [9.648, 1.261, 16.983], [0.147, 9.782, 17.494], [6.857, 4.329, 13.961], [3.922, 4.808, 16.788], [5.343, 5.63, 12.55]]}, "structure_after_r2SCAN": {"cell_angstrom": [10.5, 10.5, 28.0], "elements": "O Si Si O O Si Si O O Si O O O O O O Si Si O O O O O Si O O O O O Si O O Si Si Si O O O O O Si O Si O O Si O Si O O O O O O Si Si Si O Si O Si O O O O O Si Si Si O O O O O Hf O O O O O Hf O Hf O Hf O O O O Hf O O O O O Hf O Hf Hf O Hf O O Hf Hf O O O O Hf O O Hf O O Hf Hf O Hf Hf O Hf Hf O O O Hf O O O O Hf O Hf O O Hf Hf O O O O O O O O O O Yb O P Yb O O P O", "tags": "100010010110110111110011000011111010011100101100100110011100101100100111222212212121221211222221122221211212112212211212111111212112211222111111111111111111", "positions_angstrom": [[2.063, 2.275, 13.292], [0.858, 0.258, 6.46], [0.683, 7.931, 6.112], [0.767, 7.976, 7.742], [10.206, 3.386, 13.1], [5.648, 7.048, 6.366], [1.409, 3.101, 6.525], [5.542, 1.807, 15.194], [6.904, 7.275, 5.314], [5.649, 0.648, 14.003], [1.368, 3.187, 10.903], [8.52, 2.298, 7.987], [9.028, 1.177, 12.971], [1.468, 10.205, 14.052], [2.857, 6.079, 7.831], [6.548, 9.888, 14.566], [9.365, 8.938, 17.887], [9.557, 2.252, 14.025], [8.58, 7.83, 10.87], [1.94, 8.132, 9.698], [10.346, 3.455, 6.266], [1.143, 9.414, 5.578], [3.598, 6.331, 17.661], [9.287, 9.241, 11.027], [4.306, 6.373, 5.71], [8.108, 4.556, 6.766], [7.948, 8.412, 7.398], [8.141, 2.042, 5.514], [8.055, 10.246, 11.225], [8.234, 3.065, 9.397], [9.932, 5.325, 15.234], [1.173, 5.389, 9.507], [4.711, 6.805, 11.27], [8.178, 8.204, 5.778], [7.803, 1.161, 11.898], [1.36, 10.481, 7.982], [1.685, 6.778, 5.584], [6.433, 1.314, 12.734], [6.736, 8.925, 9.383], [1.251, 7.774, 13.916], [8.206, 0.493, 6.068], [6.148, 6.028, 7.514], [1.821, 1.266, 14.534], [6.993, 0.261, 7.162], [1.686, 4.934, 13.028], [0.254, 9.071, 13.779], [1.627, 2.932, 8.112], [8.802, 3.104, 6.591], [10.158, 9.645, 9.724], [5.395, 8.51, 7.096], [6.852, 3.969, 9.017], [9.732, 3.735, 9.542], [3.493, 6.134, 10.43], [9.749, 0.4, 6.582], [2.838, 5.842, 6.237], [0.872, 3.792, 9.444], [7.382, 7.426, 9.863], [5.988, 6.784, 10.31], [6.639, 9.308, 7.831], [1.596, 1.596, 5.892], [1.242, 3.475, 12.498], [2.412, 4.269, 5.952], [4.24, 8.185, 11.892], [7.881, 2.257, 10.73], [9.667, 7.594, 5.588], [8.064, 9.692, 5.073], [2.345, 6.524, 9.332], [0.899, 9.18, 8.833], [7.376, 5.182, 8.083], [8.157, 6.299, 8.956], [2.779, 1.356, 15.818], [10.343, 9.232, 12.247], [4.339, 6.878, 20.951], [4.009, 8.627, 22.762], [2.86, 10.378, 22.336], [6.818, 5.128, 22.716], [5.845, 2.987, 17.338], [9.262, 8.631, 22.759], [6.86, 10.381, 20.756], [0.823, 5.158, 19.049], [0.197, 1.628, 21.23], [0.952, 6.591, 16.88], [5.453, 5.127, 21.238], [8.28, 8.837, 19.159], [2.863, 3.377, 22.334], [1.566, 5.133, 22.712], [7.982, 4.246, 16.865], [6.866, 6.872, 20.754], [8.408, 2.404, 15.164], [4.569, 8.365, 17.184], [4.336, 3.378, 20.943], [4.335, 10.38, 20.952], [9.588, 6.881, 20.946], [1.564, 1.628, 22.702], [9.261, 5.133, 22.762], [1.577, 10.362, 18.692], [9.485, 8.958, 14.743], [8.116, 6.878, 22.339], [5.451, 1.63, 21.241], [9.259, 1.624, 22.758], [8.115, 3.379, 22.344], [4.166, 0.221, 13.642], [1.611, 3.382, 20.75], [7.146, 3.698, 18.683], [9.785, 5.306, 17.215], [6.867, 3.378, 20.758], [0.39, 1.59, 19.122], [9.587, 3.382, 20.954], [8.004, 1.712, 18.5], [1.581, 3.207, 18.631], [9.581, 10.378, 20.941], [6.82, 8.628, 22.708], [1.763, 7.003, 18.57], [1.611, 10.375, 20.749], [1.615, 6.877, 20.75], [6.656, 3.521, 15.529], [7.61, 8.462, 15.318], [4.005, 1.632, 22.762], [1.154, 5.918, 14.646], [2.863, 6.877, 22.337], [5.913, 5.265, 19.114], [4.402, 1.634, 17.147], [7.22, 6.987, 18.706], [5.232, 10.308, 17.205], [2.816, 8.802, 18.291], [0.316, 8.474, 19.045], [0.202, 5.132, 21.235], [6.427, 7.578, 16.868], [1.568, 8.63, 22.706], [0.161, 3.41, 17.28], [8.151, 9.904, 17.006], [8.114, 10.377, 22.338], [6.817, 1.632, 22.717], [6.818, 10.466, 18.652], [5.7, 8.552, 19.137], [4.008, 5.124, 22.757], [0.201, 8.632, 21.231], [5.449, 8.629, 21.238], [5.46, 1.421, 19.174], [2.778, 1.431, 18.418], [8.99, 7.441, 17.219], [8.496, 5.36, 18.914], [0.243, 1.639, 15.023], [2.711, 5.121, 15.594], [3.889, 8.201, 15.446], [3.31, 3.841, 17.592], [7.8, 5.641, 11.974], [7.116, 7.04, 14.014], [3.326, 8.859, 13.564], [5.105, 4.992, 16.105], [6.818, 5.828, 13.036], [9.477, 1.54, 17.0], [0.019, 10.114, 17.393], [6.772, 4.58, 13.949], [3.742, 5.073, 16.702], [5.303, 5.944, 12.588]]}, "run_times": ["melt and quench of 2 cells with the learned potential PET-MAD, 64 runs (156 atoms): 1,892 to 5,159 s each on 4 vCPUs (AMD EPYC, Intel Xeon).", "r²SCAN relaxation in VASP, 128 runs (156 atoms): 728 to 9,802 s each on 16 vCPUs (AMD EPYC, Intel Xeon).", "HSE06 single point in VASP, 4 runs (156 atoms): 1,035 to 1,265 s each on 16 vCPUs (AMD EPYC, Intel Xeon)."]}